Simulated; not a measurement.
{"material": "amorphous Ga₄₃Ge₃₀Zn₂₇ oxide", "nominal_atomic_percent": {"Ga": 17.1, "Ge": 11.93, "O": 60.24, "Zn": 10.74}, "how_its_cells_were_made": "The learned potential PET-MAD-S 1.6 cooled 6 melts of about 101 atoms (starting temperature 3200 to 3500 K) at 71 to 77 K/ps, with its pressure corrected to DFT's, to 45% of their starting temperature, and then to 300 K in a few ps. VASP, in r²SCAN+rVV10 without spin, then relaxed each glass's atoms and volume at 0 K. Springs kept the hot anions from pairing. So fast a quench leaves more disorder than a real glass has, and the composition may really crystallise or unmix.", "cells": 6, "density": {"method": "The volume that VASP's r²SCAN+rVV10 gave after the learned potential's quench.", "known_error": "It was 4% from the measured density (root mean square) in 45 oxide glasses and dense films.", "g_per_cm3": 5.04}, "thermal_conductivity": {"method": "Calculated by the harmonic theory of Allen and Feldman, in r²SCAN+rVV10 without spin, by our plane-wave PAW DFT code. That relaxed each cell's atoms again at its volume, to 0.003 eV/Å, and found its force constants by perturbation theory, at 500 eV and Γ. They were interpolated to 4×4×4 wavevectors, with the long-ranged forces of the Born charges. A mode's diffusivity sums its couplings to the others by the heat flux, and we gave that sum's delta function a Gaussian's standard deviation of 1 to 1.1 meV, which is four spacings of the lower half of the modes. The modes have Bose–Einstein statistics, and the structure is frozen at every temperature. Anharmonicity, the long free paths of sound waves, any electrons' heat and a film's interfaces are left out.", "known_error": "It usually reads low, and it failed its check on films. For about 55 bulk oxide glasses at room temperature, it gave a median 0.8 of the measured value, and 0.65 to 1.1 for eight in ten. About a quarter of those were measured as diffusivities, which we multiplied by our own heat capacities. For 19 oxide and nitride films the median was 0.8 too, but that range was 0.5 to 1.6, and it predicted the changes between one laboratory's films no better than assuming none. In–Zn and In–Ga–Zn oxides read 0.45 to 0.75, and no oxide of Hf or Zr could be checked. Other temperatures are nearly unchecked, and the cold values can be much lower still, as Si₃N₄'s was at 100 K.", "numerical_tests": "In tests on three to fourteen oxide cells each, other k-points, a higher cutoff or HSE06 moved the value at 300 K by under 2%. Twice the atoms moved Al₂O₃'s by 2%, and SiO₂'s by −1 ± 8%. VASP's force constants, with our own sum, agreed within 3% in two cells.", "at_300_k_w_per_m_k": 0.781, "its_standard_error_over_the_cells": 0.02, "by_cell_at_300_k_w_per_m_k": {"1": 0.836, "2": 0.774, "3": 0.791, "4": 0.688, "5": 0.79, "6": 0.806}, "thermal_diffusivity_at_300_k_mm2_per_s": 0.312, "by_temperature_w_per_m_k": {"100 K": 0.454, "150 K": 0.591, "200 K": 0.679, "250 K": 0.739, "300 K": 0.781, "400 K": 0.833, "500 K": 0.863, "600 K": 0.881}}, "minimum_thermal_conductivity": {"method": "Cahill and Pohl's formula, for comparison, with the speeds of sound from Voigt's averages of VASP's r²SCAN+rVV10 elastic constants. For those a learned potential proposed how the ions follow a strain.", "known_error": "For about 75 oxides and nitrides, the value at 300 K was a median 1.0 times the measured one, and 0.7 to 1.6 for eight in ten. Such cells' Young's moduli average about a fifth under the measured ones, so the speeds are probably a tenth low.", "longitudinal_and_transverse_speeds_km_per_s": [5.05, 2.61], "at_300_k_w_per_m_k": 0.96, "at_high_temperature_w_per_m_k": 1.1}, "thermodynamics": {"method": "Our harmonic sums over the same r²SCAN+rVV10 modes of our DFT code, at constant volume.", "known_error": "They weren't checked against measurements. They leave out anharmonicity, expansion, the glass transition and the configurational entropy.", "heat_capacity_j_per_g_k": {"100 K": 0.216, "150 K": 0.315, "200 K": 0.392, "250 K": 0.451, "300 K": 0.495, "400 K": 0.555, "500 K": 0.59, "600 K": 0.611}, "vibrational_entropy_at_300_k_j_per_k_and_mole_of_atoms": 20.0, "zero_point_energy_mev_per_atom": 71.1}, "vibrations": {"method": "Our sums over the same harmonic r²SCAN+rVV10 modes and Allen–Feldman diffusivities of our DFT code, with the cells pooled. A participation ratio is 1 where all atoms share a mode's energy equally.", "known_error": "They weren't checked against measurements. In four cells of various glasses, VASP's wavenumbers agreed within about 5 cm⁻¹ (root mean square). So small a cell describes the lowest band poorly, and overstates a localised mode's participation ratio.", "columns": ["per cent of the modes", "their mean diffusivity in mm²/s", "per cent of the conductivity at 300 K", "their mean participation ratio at Γ", "per cent of the infrared intensity at Γ, by the Born charges of every cell"], "by_wavenumber_per_cm": {"0 to 50": [1.7, 0.864, 6.3, 0.2, 0.2], "50 to 100": [7.7, 0.503, 16.5, 0.32, 0.9], "100 to 150": [10.4, 0.433, 19.0, 0.36, 1.6], "150 to 200": [9.9, 0.384, 15.5, 0.41, 3.0], "200 to 250": [9.1, 0.338, 12.1, 0.43, 5.1], "250 to 300": [8.3, 0.297, 9.3, 0.42, 5.9], "300 to 350": [7.0, 0.233, 5.8, 0.4, 6.0], "350 to 400": [4.9, 0.156, 2.6, 0.28, 5.2], "400 to 450": [4.0, 0.122, 1.5, 0.17, 6.0], "450 to 500": [4.6, 0.157, 2.0, 0.2, 9.6], "500 to 550": [5.2, 0.174, 2.4, 0.2, 10.7], "550 to 600": [4.7, 0.177, 2.0, 0.2, 8.3], "600 to 650": [3.8, 0.145, 1.2, 0.14, 7.0], "650 to 700": [3.9, 0.146, 1.1, 0.13, 8.9], "700 to 750": [4.0, 0.172, 1.2, 0.13, 7.2], "750 to 800": [4.1, 0.139, 0.9, 0.14, 5.6], "800 to 850": [3.2, 0.093, 0.4, 0.08, 3.9], "850 to 900": [2.4, 0.073, 0.2, 0.06, 2.9], "900 to 950": [0.8, 0.052, 0.0, 0.03, 1.4], "950 to 1000": [0.2, 0.026, 0.0, 0.02, 0.5], "1000 to 1050": [0.1, 0.013, 0.0, null, 0.0]}}, "dielectric_response": {"method": "Perturbation theory in r²SCAN+rVV10 by our DFT code, on a shifted 2×2×2 mesh, with the ions' part from the harmonic modes at Γ. One soft mode can dominate that part in a cell, so these are medians over every cell.", "known_error": "These weren't themselves checked against measurements. In 356 oxide cells both constants were a median 2% above those of a method in VASP, whose static constant erred by about 25% against measured oxides. That one was 1.6 to 1.8 times too high for five of nine films with much La or Zr, and only 0.4 to 0.6 of the four highest measured constants, those of Nb₂O₅, SrTa₂O₆, LaLuO₃ and a bismuth borate.", "electronic_dielectric_constant": 3.52, "static_dielectric_constant": 11.3, "mean_born_charges_e": {"Ga": 2.96, "Ge": 3.43, "O": -1.9, "Zn": 2.18}}, "run_times": ["r²SCAN+rVV10 relaxation, perturbation theory with a field and Allen–Feldman sums in our DFT code, 6 runs (96 to 103 atoms): 497 to 672 s each on 16 vCPUs (AMD EPYC)."]}